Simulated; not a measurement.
{"formula": "Sc2Cu2Si3", "space_group": "Cmcm", "property": "orbital make-up of the electronic states", "method": {"name": "r²SCAN, with Löwdin's projections of the states", "program": "our DFT code", "known_error": "In our tests on 61 crystals, our DFT code and VASP agreed within 0.05 eV on a centre and 1 point on a share nine times in ten, but another choice of orbitals often changes a share by 10 to 60% of itself, and typically moves a centre by 0.1 eV, or by 0.3 for an early metal's d and 0.7 for a metal's p."}, "notes": ["Our DFT code projects the states on free atoms' orbitals, made orthogonal by Löwdin's method, and our own script averages over energy, so counts and shares are approximate.", "A shell's centre is the mean energy of the middle 80% of its filled states, over all its element's atoms, and its marks are the means around their 10% and 90% points. Its count includes its share of the bonds, so a formally empty shell has one too.", "Energies are from the Fermi level, and states are counted down to −12 eV, or −17 for Sc 3d and Si 3p. A shell may have gaps between its marks, so its centre is a mean and needn't be a level. Weight in a distant band can pull a mark far out, and the centre too.", "Densities of states are of both spins, and are converged to about 5%, except beside narrow peaks and in dips. Those at the Fermi level are averaged over about 0.1 eV, so beside a steep edge they take in its tail.", "The rest of the states lies in shells that aren't named, such as most elements' outer s, or in no orbital, as between the atoms. Most metals' empty p shells aren't projected on, so their neighbours' counts and shares take in part of that weight.", "The d shell of Sc is wide enough to take in part of the neighbours' states, so its weight in the filled states and at the Fermi level can be too high."], "structure": {"cell": {"a": 3.957, "b": 16.859, "c": 6.431}, "sites": [["Sc", "4c", 0, 0.0498, 0.25], ["Sc", "4c", 0, 0.845, 0.25], ["Cu", "8f", 0, 0.3078, 0.5566], ["Si", "4c", 0, 0.2228, 0.25], ["Si", "8f", 0, 0.4369, 0.0673]], "relaxed_in": "r²SCAN", "starting_structure": "a calculated one from the Alexandria database"}, "values": {"filled_shells": {"Sc 3d": {"electrons_per_atom": 2.0, "centre_eV": -2.51, "lower_mark_eV": -7.0, "upper_mark_eV": -0.6}, "Cu 3d": {"electrons_per_atom": 9.7, "centre_eV": -4.18, "lower_mark_eV": -5.3, "upper_mark_eV": -2.9}, "Si 3p": {"electrons_per_atom": 3.3, "centre_eV": -4.0, "lower_mark_eV": -7.6, "upper_mark_eV": -1.4}}, "states_at_the_fermi_level_per_eV_per_atom": 0.26, "mean_states_per_eV_per_atom_in_ranges_from_the_fermi_level": {"−1.5 to 0 eV": 0.31, "−0.3 to 0 eV": 0.18, "0 to 0.3 eV": 0.35, "0 to 1.5 eV": 0.43}, "shares_at_the_fermi_level_percent": {"Sc 3d": 56, "Si 3p": 24, "Cu 3d": 8, "the rest": 13}, "states_at_the_fermi_level_per_eV_per_atom_of_its_element": {"Sc 3d": 0.5, "Cu 3d": 0.069, "Si 3p": 0.15}}, "ground_state": {"method": "r²SCAN", "program": "our DFT code", "energy_above_hull_meV_per_atom": 2, "magnetic_order": "none"}, "notes_on_the_results": {"notes": ["Within 1.5 eV of the Fermi level the density of states, per eV and atom and averaged over about 0.1 eV, is highest (0.56) at +1.20 eV. Within 1.5 eV of the Fermi level it is lowest (0.13) at −0.25 eV."]}, "run_times": {"this_property": ["Our DFT code, r²SCAN single point with density of states (14 atoms, 486 k-points, 2,890-point k-mesh for the density of states): 54 s on 16 vCPUs (AMD EPYC)."]}}